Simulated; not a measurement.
{"formula": "Zn2Ti3O8", "space_group": "C2/m", "property": "band gap under pressure", "method": {"name": "r²SCAN, from cells of slightly less and more volume with the shape and atoms relaxed, at 0 K", "program": "dft", "known_error": "In our tests of r²SCAN on nine mostly stiff crystals without moments, the gap's dE/d ln V was on average 1.0 eV from the measured one and its dE/dP 7 meV per GPa, though a soft crystal's error per GPa can be many times that."}, "notes": ["The remaining notes are on the crystal's structure and ground state.", "The gap in r²SCAN is typically 20 to 30% too narrow, by our tests."], "caution": "Some of these results are doubtful; see the notes after them.", "structure": {"cell": {"a": 11.448, "b": 5.997, "c": 5.074, "beta": 124.07}, "sites": [["Zn", "4i", 0.3157, 0, 0.7854], ["Ti", "2a", 0, 0, 0], ["Ti", "4h", 0, 0.2661, 0.5], ["O", "4i", 0.1112, 0, 0.4728], ["O", "4i", 0.3898, 0, 0.5052], ["O", "8j", 0.1062, 0.2319, 0.9551]], "relaxed_in": "r²SCAN", "starting_structure": "a calculated one from the Materials Project"}, "values": {"gap_slope_with_pressure_meV_per_GPa": 3.6, "gap_slope_with_log_volume_eV": -0.53, "least_direct_gap_slope_with_log_volume_eV": 0.21, "hydrostatic_bulk_modulus_GPa": 150}, "ground_state": {"method": "r²SCAN", "program": "dft", "energy_above_hull_meV_per_atom": 47, "band_gap_eV": 2.72, "magnetic_order": "none"}, "notes_on_the_results": {"notes": ["With 2% less and more volume (steps of 0.02 in ln V), and the shape and atoms relaxed, the pressure changes by +3.12 and −2.87 GPa, which is a bulk modulus of 150 GPa. Each 1% of volume changes a by 0.62%, b by 0.23% and c by 0.24%, and the angles too.", "The r²SCAN gap changes by +9 meV when squeezed and by −12 meV when stretched, so dE/d ln V is −0.53 eV and dE/dP is 3.6 meV per GPa.", "The least direct gap changes by −6 meV when squeezed and by +3 meV when stretched, so its dE/d ln V is 0.21 eV and its dE/dP is −1.4 meV per GPa. The two sides differ, so that slope is rough.", "A slope of under 1 eV in the volume is within the method's error, so even its sign is unsure.", "The remaining notes are on the crystal's structure and ground state.", "The crystal's relaxation moved far from the starting structure.", "The crystal lies 47 meV per atom above another structure of this formula, one from the Materials Project in space group P4_332."]}, "run_times": {"this_property": ["r²SCAN relaxation in a fixed cell, 7 runs (13 atoms, 288 k-points): from 9 s (1 step) to 16 s (5 steps) on 16 vCPUs (AMD EPYC), summing to 88 s.", "r²SCAN single point with band energies, 3 runs (13 atoms, 64 k-points, bands at 78 k-points): 13 to 14 s each on 4 vCPUs (AMD EPYC), summing to 41 s.", "Together these used 26 vCPU-minutes."]}}